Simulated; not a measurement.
{"material": "amorphous SiO₂/largely crystalline HfO₂ with an oxide layer of 75% P and 25% Li", "family": "dipole layers between amorphous silica and largely crystalline hafnia", "design": {"dopant": "Li", "codopant": "P", "share": 75}, "added_cations_1e14_per_cm2": {"Li": 1.81, "P": 5.44}, "method": "Learned potentials made this structure. NEP89 quenched the two films, and PET-MAD relaxed them, and then, with every mass set to 25 u, melted the middle of the stack at 5000 K, held it at 3200 K for 4.5 ps, cooled it to 1400 K in 9 ps and then to 100 K, and relaxed it. r²SCAN at 500 eV (PAW, Γ point, dipole correction) then relaxed it for up to 12 steps, towards 0.12 eV/Å. Atoms tagged 0 stayed where the potentials put them, and those tagged 2 moved as one body. The undoped stacks' and crystalline oxides' values were calculated beforehand in the DFT code, with the same PAW files. A threshold shift is the vacuum step of a blank, which is the same stack with a layer of HfO₂, less this stack's. In trials with P alone, no chain of bonds joined the silica to the hafnia in 3 of 16 cells. The shift of such a cell is that of two separate faces with the oxide between them, and not of a bonded gate stack.", "check_against_measurements": "This method missed its check: for six elements, differences between mean shifts were 0.32 V off, where 0.25 was allowed and predicting no change gives 0.44. That supports a large change's direction, and not its size. The other quantities are unchecked. No measured shift was compared for Li. No measured shift was compared for P.", "limits": "There is no silicon channel, gate metal or fixed charge, and the layer was put at the interface by hand. The potentials have no explicit long-range electrostatics. PET-MAD's energies favour large dipoles more than r²SCAN's do, so it probably exaggerates differences between layers. The slab's free faces can set its gap. The melt's height is fixed by an assumed volume for each oxide, which the added thickness mostly repeats.", "note": "This is one small glass. Its step scatters from glass to glass by 0.6 to 1.2 V, depending on the layer, so only the mean of many is a prediction. A state's shares are as the DFT code divides it among the atoms, and another division would give other shares.", "zero_of_the_shifts": "The blank only adds HfO₂ to HfO₂, which should shift nothing, yet its vacuum step lies 0.26 ± 0.05 V from that of the stack with no layer, for an unknown cause. So the zero of these shifts is unsure by about that much, and those from the blank were mostly more negative than the measured ones.", "threshold_shift_of_all_cells_V": {"mean": -0.681, "standard_error": 0.123, "cells": 127, "mean_from_the_stack_with_no_layer": -0.417}, "r2SCAN": {"vacuum_step_hafnia_less_silica_eV": -0.692, "slab_gap_eV": 3.672, "highest_filled_state_shares": {"Si": 0.0, "O": 0.94, "Hf": 0.06, "P": 0.0, "Li": 0.0}, "lowest_empty_state_shares": {"Si": 0.0, "O": 0.39, "Hf": 0.59, "P": 0.01, "Li": 0.0}, "threshold_shift_V": -0.781, "largest_force_left_eV_per_angstrom": 0.067, "dopants": {"Li": {"effective_coordination_number": 2.66, "oxygen_bond_angstrom": 1.972, "share_of_its_oxygens_on_Si": 0.0, "share_of_its_oxygens_on_Hf": 0.67}, "P": {"effective_coordination_number": 3.89, "oxygen_bond_angstrom": 1.538, "share_of_its_oxygens_on_Si": 0.25, "share_of_its_oxygens_on_Hf": 0.67}}, "Si_O_Si_bridges": 45, "oxygens_on_one_Si": 6, "O_O_bonds": 0}, "structure_from_the_learned_potentials": {"cell_angstrom": [10.5, 10.5, 30.0], "elements": "Si Si O O O O O Si O O Si O O O Si O O O Si O O Si Si O O O O Si O O O O Si O Si O Si O Si O O O O O Si O Si Si Si O O Si Si O O O O O O Si O O O O O Si O Si Si O Si O O O O Hf O Hf Hf Hf O O O O O O Hf Hf Hf O O O Hf Hf Hf O O O O O Hf O O O O Hf Hf O O Hf O Hf O O O Hf Hf O O O Hf Hf O O Hf O Hf Hf O Hf O Hf O O O O O O O O O O O O O P O O O O O O O P O O O O O P P O Li P O P Li O", "tags": "000111010100000011001001000110110001111011011111100000000101101100010110222122122112112112122112112122221111222212121212121111222122111111112222111111111111111111111111", "positions_angstrom": [[7.484, 8.54, 6.458], [7.099, 0.85, 6.446], [1.597, 6.34, 6.116], [2.754, 0.164, 13.107], [5.467, 4.542, 12.4], [7.621, 0.45, 12.481], [4.735, 9.194, 9.124], [0.514, 9.617, 10.57], [6.748, 2.186, 5.58], [2.021, 7.934, 15.571], [2.865, 2.581, 6.583], [6.34, 3.605, 7.69], [8.898, 7.745, 6.504], [1.711, 3.65, 6.146], [1.023, 4.974, 6.757], [5.766, 0.5, 7.346], [2.833, 4.842, 12.499], [8.06, 4.596, 12.162], [5.43, 6.338, 6.221], [4.28, 2.982, 5.943], [6.611, 2.477, 11.229], [6.027, 9.98, 8.596], [9.657, 0.68, 8.276], [9.779, 2.792, 11.615], [5.428, 6.012, 7.836], [2.886, 7.628, 8.072], [1.308, 4.886, 8.359], [4.028, 3.92, 12.031], [1.504, 6.259, 10.664], [9.919, 5.189, 6.565], [6.7, 0.222, 9.892], [0.166, 5.107, 12.607], [6.574, 5.019, 8.473], [10.076, 2.051, 9.071], [5.82, 3.424, 6.15], [1.547, 3.029, 10.375], [6.522, 0.864, 11.377], [3.849, 2.488, 12.748], [1.587, 5.787, 12.217], [6.456, 7.503, 5.792], [3.328, 1.198, 10.512], [9.799, 4.989, 10.161], [7.07, 8.876, 8.006], [1.902, 6.971, 13.309], [6.7, 4.081, 11.458], [6.559, 4.836, 10.046], [9.572, 4.396, 11.656], [3.714, 1.023, 12.095], [10.029, 8.876, 13.407], [3.097, 2.569, 8.182], [2.08, 8.963, 5.986], [1.762, 10.338, 6.817], [2.645, 7.499, 6.468], [8.332, 1.097, 7.466], [2.472, 10.2, 8.26], [7.482, 9.965, 5.646], [10.321, 6.966, 8.516], [2.012, 8.939, 10.251], [4.007, 6.961, 5.778], [0.52, 5.801, 9.45], [0.71, 0.641, 11.132], [2.395, 1.121, 6.062], [9.881, 9.928, 9.387], [3.996, 3.726, 10.405], [0.201, 0.15, 7.146], [9.241, 6.435, 7.395], [7.943, 5.784, 8.086], [0.253, 2.079, 10.557], [3.154, 8.936, 8.994], [10.341, 8.733, 11.798], [2.995, 2.62, 9.772], [5.884, 4.93, 5.494], [5.686, 4.198, 22.49], [5.688, 7.698, 22.483], [8.213, 0.704, 22.684], [8.788, 9.34, 17.983], [8.21, 7.702, 22.681], [4.429, 0.698, 24.067], [5.973, 0.813, 20.072], [9.679, 4.2, 24.079], [2.959, 7.695, 22.674], [2.903, 2.693, 17.086], [4.62, 2.474, 20.185], [0.438, 0.711, 22.486], [0.069, 9.2, 17.091], [1.693, 6.047, 20.783], [4.43, 4.196, 24.073], [5.818, 10.126, 16.89], [1.733, 4.222, 16.95], [5.719, 2.45, 24.447], [10.31, 7.541, 14.333], [0.435, 4.198, 22.496], [9.679, 7.701, 24.068], [2.006, 9.345, 17.321], [5.966, 3.97, 19.983], [3.28, 2.444, 24.502], [1.504, 9.524, 20.933], [9.829, 2.671, 20.024], [0.471, 9.452, 24.43], [4.484, 0.515, 18.735], [1.847, 9.448, 22.963], [0.437, 7.697, 22.485], [2.963, 0.701, 22.677], [3.28, 9.446, 24.488], [10.159, 4.906, 18.494], [0.247, 0.668, 20.136], [3.132, 6.207, 19.218], [9.432, 0.83, 18.4], [8.529, 5.956, 24.501], [9.682, 0.702, 24.07], [5.69, 0.708, 22.488], [1.843, 2.448, 22.976], [6.928, 10.227, 18.645], [5.718, 9.449, 24.435], [4.469, 5.164, 20.125], [7.095, 5.95, 22.972], [0.633, 4.144, 20.396], [8.21, 4.201, 22.693], [1.686, 0.475, 18.685], [3.28, 5.951, 24.498], [3.08, 2.012, 18.932], [7.098, 9.452, 22.971], [1.707, 2.298, 20.765], [1.834, 7.903, 18.832], [9.103, 2.792, 18.078], [7.006, 2.409, 20.968], [4.428, 7.695, 24.062], [1.843, 5.945, 22.975], [8.532, 9.451, 24.499], [0.496, 7.908, 20.383], [0.469, 5.953, 24.447], [7.095, 2.452, 22.978], [7.453, 9.012, 16.605], [9.618, 5.972, 20.574], [9.637, 9.344, 20.012], [2.079, 4.103, 19.021], [6.934, 2.247, 18.639], [5.444, 3.915, 17.828], [4.57, 7.773, 20.026], [0.032, 3.031, 16.771], [8.531, 2.45, 24.506], [5.719, 5.949, 24.439], [0.471, 2.448, 24.45], [2.959, 4.197, 22.69], [5.705, 1.688, 16.49], [7.689, 0.022, 14.036], [8.864, 7.147, 18.518], [1.17, 1.936, 14.153], [5.139, 0.296, 12.007], [2.956, 5.776, 17.352], [6.316, 10.242, 14.609], [8.545, 0.998, 14.76], [6.726, 6.519, 20.754], [1.661, 0.548, 14.24], [4.105, 9.152, 16.779], [7.658, 3.304, 16.626], [8.488, 9.158, 13.784], [6.5, 9.158, 20.865], [1.084, 5.573, 15.317], [5.826, 7.75, 20.84], [9.007, 5.782, 19.153], [0.508, 10.042, 13.923], [9.973, 2.19, 15.08], [6.349, 2.82, 17.269], [7.849, 4.771, 19.124], [1.215, 6.961, 14.753], [3.59, 8.988, 14.979], [2.289, 0.092, 15.542]]}, "structure_after_r2SCAN": {"cell_angstrom": [10.5, 10.5, 30.0], "elements": "Si Si O O O O O Si O O Si O O O Si O O O Si O O Si Si O O O O Si O O O O Si O Si O Si O Si O O O O O Si O Si Si Si O O Si Si O O O O O O Si O O O O O Si O Si Si O Si O O O O Hf O Hf Hf Hf O O O O O O Hf Hf Hf O O O Hf Hf Hf O O O O O Hf O O O O Hf Hf O O Hf O Hf O O O Hf Hf O O O Hf Hf O O Hf O Hf Hf O Hf O Hf O O O O O O O O O O O O O P O O O O O O O P O O O O O P P O Li P O P Li O", "tags": "000111010100000011001001000110110001111011011111100000000101101100010110222122122112112112122112112122221111222212121212121111222122111111112222111111111111111111111111", "positions_angstrom": [[7.484, 8.54, 6.458], [7.099, 0.85, 6.446], [1.597, 6.34, 6.116], [2.877, 0.215, 12.923], [5.515, 4.628, 12.376], [7.835, 0.506, 12.301], [4.735, 9.194, 9.124], [0.554, 9.649, 10.542], [6.748, 2.186, 5.58], [2.473, 8.286, 15.227], [2.865, 2.581, 6.583], [6.34, 3.605, 7.69], [8.898, 7.745, 6.504], [1.711, 3.65, 6.146], [1.023, 4.974, 6.757], [5.766, 0.5, 7.346], [2.859, 4.874, 12.524], [8.113, 4.642, 12.167], [5.43, 6.338, 6.221], [4.28, 2.982, 5.943], [6.67, 2.542, 11.184], [6.027, 9.98, 8.596], [9.657, 0.68, 8.276], [9.844, 2.842, 11.618], [5.428, 6.012, 7.836], [2.886, 7.628, 8.072], [1.308, 4.886, 8.359], [4.078, 4.003, 12.01], [1.57, 6.255, 10.599], [9.919, 5.189, 6.565], [6.751, 0.261, 9.829], [0.219, 5.207, 12.595], [6.574, 5.019, 8.473], [10.076, 2.051, 9.071], [5.82, 3.424, 6.15], [1.588, 3.055, 10.358], [6.644, 0.927, 11.305], [3.993, 2.542, 12.682], [1.651, 5.853, 12.167], [6.456, 7.503, 5.792], [3.483, 1.272, 10.433], [9.821, 5.014, 10.164], [7.07, 8.876, 8.006], [2.049, 7.176, 13.043], [6.753, 4.141, 11.46], [6.588, 4.882, 10.045], [9.628, 4.445, 11.671], [3.879, 1.093, 12.0], [10.214, 9.031, 13.392], [3.097, 2.569, 8.182], [2.08, 8.963, 5.986], [1.762, 10.338, 6.817], [2.645, 7.499, 6.468], [8.332, 1.097, 7.466], [2.472, 10.2, 8.26], [7.482, 9.965, 5.646], [10.321, 6.966, 8.516], [2.037, 8.938, 10.242], [4.007, 6.961, 5.778], [0.534, 5.809, 9.44], [0.779, 0.675, 11.065], [2.395, 1.121, 6.062], [9.889, 9.932, 9.383], [4.004, 3.842, 10.377], [0.201, 0.15, 7.146], [9.241, 6.435, 7.395], [7.943, 5.784, 8.086], [0.292, 2.116, 10.542], [3.154, 8.936, 8.994], [10.414, 8.794, 11.788], [3.044, 2.692, 9.762], [5.884, 4.93, 5.494], [6.33, 4.626, 22.146], [6.332, 8.126, 22.139], [8.857, 1.133, 22.34], [9.306, 9.759, 17.738], [8.854, 8.131, 22.337], [5.073, 1.126, 23.723], [6.59, 1.288, 19.794], [10.323, 4.628, 23.735], [3.603, 8.123, 22.33], [3.539, 3.051, 16.766], [5.258, 2.948, 19.804], [1.083, 1.139, 22.142], [0.541, 9.585, 16.807], [2.332, 6.462, 20.448], [5.075, 4.624, 23.729], [6.273, 10.537, 16.707], [2.354, 4.578, 16.659], [6.363, 2.878, 24.103], [10.611, 7.756, 14.344], [1.079, 4.626, 22.152], [10.323, 8.129, 23.724], [2.476, 9.76, 17.043], [6.61, 4.431, 19.597], [3.924, 2.872, 24.158], [2.12, 9.93, 20.588], [10.475, 3.102, 19.727], [1.115, 9.881, 24.086], [5.095, 0.908, 18.455], [2.492, 9.877, 22.619], [1.081, 8.125, 22.141], [3.607, 1.129, 22.333], [3.924, 9.874, 24.144], [10.833, 5.348, 18.191], [0.852, 1.081, 19.83], [3.75, 6.627, 18.839], [10.03, 1.256, 18.119], [9.174, 6.384, 24.157], [10.327, 1.13, 23.726], [6.334, 1.136, 22.144], [2.488, 2.876, 22.632], [7.546, 10.759, 18.39], [6.363, 9.877, 24.091], [5.115, 5.616, 19.727], [7.739, 6.379, 22.628], [1.286, 4.57, 20.073], [8.855, 4.63, 22.349], [2.275, 0.885, 18.374], [3.925, 6.379, 24.154], [3.69, 2.412, 18.621], [7.742, 9.881, 22.627], [2.354, 2.718, 20.433], [2.392, 8.276, 18.499], [9.71, 3.213, 17.805], [7.646, 2.867, 20.622], [5.072, 8.124, 23.718], [2.487, 6.374, 22.631], [9.176, 9.88, 24.155], [1.088, 8.321, 20.053], [1.114, 6.381, 24.103], [7.739, 2.88, 22.634], [7.87, 9.348, 16.462], [10.237, 6.364, 20.279], [10.233, 9.776, 19.732], [2.735, 4.506, 18.697], [7.556, 2.738, 18.303], [6.127, 4.401, 17.416], [5.212, 8.21, 19.688], [0.64, 3.399, 16.498], [9.176, 2.879, 24.162], [6.363, 6.378, 24.095], [1.115, 2.876, 24.106], [3.604, 4.625, 22.346], [6.313, 2.098, 16.205], [7.953, 0.233, 13.885], [9.53, 7.58, 18.247], [1.329, 2.126, 13.777], [5.291, 0.34, 11.975], [3.564, 6.162, 16.986], [6.576, 10.531, 14.482], [8.832, 1.258, 14.495], [7.361, 6.933, 20.404], [1.823, 0.759, 14.024], [4.529, 9.593, 16.51], [8.321, 3.656, 16.233], [8.68, 9.323, 13.766], [7.166, 9.561, 20.523], [1.552, 5.879, 15.139], [6.469, 8.171, 20.497], [9.667, 6.201, 18.843], [0.676, 10.228, 13.844], [10.245, 2.57, 14.824], [6.994, 3.255, 16.905], [8.513, 5.197, 18.757], [1.594, 7.266, 14.566], [4.075, 9.368, 14.712], [2.546, 0.493, 15.321]]}, "run_times": ["melt and quench of 2 cells with the learned potential PET-MAD, 64 runs (168 atoms): 2,181 to 4,657 s each on 4 vCPUs (AMD EPYC, Intel Xeon).", "r²SCAN relaxation, 128 runs (168 atoms): 106 to 568 s each on 16 vCPUs (AMD EPYC, Intel Xeon).", "HSE06 single point, 4 runs (168 atoms): 390 to 736 s each on 16 vCPUs (AMD EPYC, Intel Xeon)."]}